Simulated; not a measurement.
{"formula": "C14H18N2Ni2O14", "space_group": "P-1", "property": "band gap and magnetic moments under pressure", "method": {"name": "r²SCAN+U+rVV10 (U = 2.4 eV on Ni), from cells of slightly less and more volume with the shape and atoms relaxed, at 0 K", "program": "dft", "known_error": "In our tests of r²SCAN on nine mostly stiff crystals without moments, the gap's dE/d ln V was on average 1.0 eV from the measured one and its dE/dP 7 meV per GPa, though a soft crystal's error per GPa can be many times that, and those tests say nothing of a magnet's slopes."}, "notes": ["Its molecules, chains or layers are only weakly bound to one another, so the modulus, and any slope per GPa, is rough.", "The remaining notes are on the crystal's structure and ground state.", "In our tests on oxides of divalent Mn or Ni, the gap in r²SCAN with a U was mostly too narrow, by up to 1.8 eV.", "r²SCAN+U+rVV10 can choose the wrong magnetic order, or give one to a crystal that really has none."], "caution": "Some of these results are doubtful; see the notes after them.", "structure": {"cell": {"a": 7.171, "b": 7.906, "c": 9.242, "alpha": 97.19, "beta": 101.98, "gamma": 115.99}, "sites": [["N", "2i", 0.1719, 0.0687, 0.44], ["H", "2i", 0.0025, 0.1868, 0.7293], ["H", "2i", 0.1885, 0.0228, 0.8951], ["H", "2i", 0.2263, 0.6956, 0.5318], ["H", "2i", 0.3165, 0.315, 0.6188], ["H", "2i", 0.3183, 0.5952, 0.4225], ["H", "2i", 0.3356, 0.4921, 0.985], ["H", "2i", 0.3861, 0.8516, 0.3397], ["H", "2i", 0.4197, 0.1674, 1.0011], ["H", "2i", 0.5011, 0.9236, 0.2113], ["Ni", "2i", 0.3967, 0.1798, 0.3251], ["C", "2i", 0.0019, 0.1046, 0.6261], ["C", "2i", 0.0897, 0.4183, 0.0998], ["C", "2i", 0.1015, 0.5789, 0.8928], ["C", "2i", 0.1747, 0.1742, 0.5658], ["C", "2i", 0.1891, 0.4965, 0.9928], ["C", "2i", 0.1892, 0.3241, 0.1968], ["C", "2i", 0.2095, 0.6597, 0.7769], ["O", "2i", 0.0983, 0.6737, 0.6601], ["O", "2i", 0.1329, 0.148, 0.1476], ["O", "2i", 0.3368, 0.1021, 0.8943], ["O", "2i", 0.3426, 0.424, 0.3194], ["O", "2i", 0.3449, 0.721, 0.4825], ["O", "2i", 0.391, 0.9235, 0.2603], ["O", "2i", 0.4096, 0.7054, 0.806]], "relaxed_in": "r²SCAN+U+rVV10 (U = 2.4 eV on Ni)", "starting_structure": "a measured one from the Crystallography Open Database"}, "values": {"gap_slope_with_pressure_meV_per_GPa": -14.8, "gap_slope_with_log_volume_eV": 0.38, "least_direct_gap_slope_with_log_volume_eV": 0.38, "log_moment_slope_with_log_volume": -0.01, "hydrostatic_bulk_modulus_GPa": 25.8}, "ground_state": {"method": "r²SCAN+U+rVV10", "program": "dft", "energy_above_hull_meV_per_atom": 135, "band_gap_eV": 2.85, "magnetic_order": "antiferromagnetic"}, "notes_on_the_results": {"notes": ["With 2% less and more volume (steps of 0.02 in ln V), and the shape and atoms relaxed, in the same magnetic order, the pressure changes by +0.55 and −0.48 GPa, which is a bulk modulus of 25.8 GPa. Each 1% of volume changes a by 0.17%, b by 0.59% and c by 0.09%, and the angles too.", "The r²SCAN+U+rVV10 gap changes by −8 meV when squeezed and by +7 meV when stretched, so dE/d ln V is 0.38 eV and dE/dP is −14.8 meV per GPa.", "The gap stays direct, so the least direct gap has nearly the same slope.", "The integral of the spin density's size, which is 0.09 μB per atom, changes by +0.02% when squeezed and by −0.02% when stretched, so d ln m/d ln V is −0.01.", "A slope of under 1 eV in the volume is within the method's error, so even its sign is unsure."]}, "run_times": {"this_property": ["r²SCAN+U+rVV10 relaxation in a fixed cell, 9 runs (50 atoms, 100 k-points, spin-polarised): from 2.8 min (2 steps) to 12 min (7 steps) on 16 vCPUs (Intel Xeon), summing to 69 min.", "r²SCAN+U+rVV10 single point with band energies, 3 runs (50 atoms, 100 k-points, bands at 53 k-points, spin-polarised): 2.7 to 3.5 min each on 16 vCPUs (Intel Xeon), summing to 8.9 min.", "Together these used 21 vCPU-hours."]}}